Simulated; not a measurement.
{"material": "Ag3In", "space_group": "Pm-3m (221)", "method": "Plane-wave PAW DFT in our DFT code, on a perfect, fully ordered crystal, which may really be disordered, or stable only at another pressure or temperature. The main method, r²SCAN, relaxed it at 0 K within its space group, and searched its primitive cell for a lower electronic or magnetic state. Its Fermi surface is in r²SCAN, PBEsol, LAK (the meta-GGA of Lebeda, Aschebrock and Kümmel), HSE06 and r²SCAN with spin–orbit coupling, all from that structure and any moments, with no further search. Spin–orbit coupling is left out unless it's named. The interpolated bands were cut into sheets at a row of energies, for a thermal mean at 295 K, and Chambers's formula was summed over the electrons' semiclassical orbits on them, without magnetic breakdown. Except in any section on phonons, the scattering isn't calculated. Every state is assumed to have either the same mean free path λ or the same relaxation time, whose size then cancels from the weak-field Hall coefficient. In r²SCAN with spin–orbit coupling the sheets are the program's coarser ones, since the run with the usual ones failed. The Hall tensors for assumed scattering in r²SCAN with spin–orbit coupling, at 295 K, and any bands' parts of them, come instead from further runs, in which our own code summed the weak-field limit of Chambers's formula over the sheets' triangles, with no orbits. Those sheets were cut at the usual accuracy, though in r²SCAN with spin–orbit coupling without the program's optional refinement.", "definitions": "The Hall tensor R is that of E = (R B) × J, and is negative for electrons. Its mean is a third of its trace. The Hall density is 1/|eR|, from that mean, and counts the carriers only for a single round pocket. ρλ is the resistivity times an equal path, and its mean is that of the mean conductivity. The Hall mobility is the size of the mean R over the mean resistivity, so in an anisotropic metal it mixes directions. It's left out where the anisotropy is extreme, or puts it above the mobility for every choice of axes. The ballistic conductance is per area of the named plane. x lies along a, y in the plane of a and b, and z at right angles to both.", "tests": "Our tests, as shares of a Hall tensor's largest component (or of 0.5e-10 m³/C, if that is more), for assumed scattering: in the main method, finer meshes and sheets moved about 4,000 metals' tensors at 0 K by a median 0.3%, about one in 100 by over 10%, and the worst by 56%. Our own sum over the triangles stands in for the orbits where the usual sheets failed, where ρλ differs over tenfold between directions, or where the tensors at 0 and 295 K lie very far apart. In PBEsol, VASP with BoltzTraP2 repeated 131 cells of up to 8 atoms within a median 2.5% for equal paths and 5% for equal times, though a tenth were over about 20% off, and the worst 73%. The finer settings moved the mean transverse magnetoresistance at 100 T nm by a median 0.3% of itself and up to 20%, where it's over 0.001%. HSE06's k-mesh is twice as coarse as the others', and neither it nor the phonons' meshes were tested.", "lab_check": "Our Hall coefficients missed their lab check, which was fixed beforehand for equal paths. In 15 nonmagnetic compounds at room temperature, two of them silicides and none an aluminide, the main method's differed from the measured ones by a median 59%, with one sign wrong, and 5 of 14 elements' signs were wrong too. For equal times the compounds' differed by 57%, with no sign wrong. With the phonons' own scattering they differed by 39%, with no sign wrong, in the 14 that gave a value. Most of the measurements are of films or were read off figures, and three doubtful ones were left out. Other studies of three of our worst misses, which we looked for only afterwards, differ from those used by up to tenfold and lie nearer to ours, so these figures may overstate our errors up to twofold.", "series": ["Crystals in Pm-3m with 1 In and 3 X in the primitive cell: Hall coefficients", "Crystals in Pm-3m with 3 Ag and 1 X in the primitive cell: Hall coefficients"], "doubts": ["Some of these results are doubtful; see the notes after them."], "with_the_phonons'_scattering": {"method": "The linearised Boltzmann equation was solved at 295 K, at each functional's own 0 K lattice and without spin–orbit coupling, with harmonic phonons and their couplings from density-functional perturbation theory. It leaves out thermal expansion, anharmonicity, defects and all other scattering. The mean free path is ρλ over the resistivity, averaged over three axes.", "doubts": ["Some of these results are doubtful; see the notes after them."], "by_method": {"r²SCAN": {"Hall_coefficient_1e-10_m3_C": -0.25, "resistivity_uohm_cm": 5.67, "mean_free_path_nm": 16.1, "Hall_mobility_cm2_V_s": 4.4, "cell_lengths_A": [4.188, 4.188, 4.188]}, "PBEsol": {"Hall_coefficient_1e-10_m3_C": -0.099, "resistivity_uohm_cm": 5.06, "mean_free_path_nm": 17.8, "Hall_mobility_cm2_V_s": 2.0, "cell_lengths_A": [4.139, 4.139, 4.139]}, "RPBE": {"Hall_coefficient_1e-10_m3_C": -0.418, "resistivity_uohm_cm": 6.88, "mean_free_path_nm": 13.8, "Hall_mobility_cm2_V_s": 6.1, "cell_lengths_A": [4.299, 4.299, 4.299]}}, "the_resistivity's_lab_check": "This method missed its lab check. At room temperature the main method differed from the measured phonon-limited resistivities of 10 compounds by a factor of 1.6 on average (7 too low). Studies of one compound can differ by 70%. It differed from 16 less certain values, most of which include defects' resistance, by a factor of 1.9 on average (15 too low).", "notes_on_the_results": {"doubts": ["In PBEsol the program puts the Hall tensor's numerical error at over 5%."]}}, "Hall_coefficient_at_295_K_for_assumed_scattering_1e-10_m3_C": {"r²SCAN": {"equal_mean_free_paths": -0.015, "equal_relaxation_times": -0.222}, "PBEsol": {"equal_mean_free_paths": 0.018, "equal_relaxation_times": -0.157}, "LAK": {"equal_mean_free_paths": -0.053, "equal_relaxation_times": -0.269}, "HSE06": {"equal_mean_free_paths": -0.027, "equal_relaxation_times": -0.208}, "r²SCAN with spin–orbit coupling": {"equal_mean_free_paths": -0.041, "equal_relaxation_times": -0.21}}, "its_mean_for_equal_paths": {"sign": "It's within 0.05e-10 m³/C of zero in at least one method, so its sign is unsure.", "range_across_methods_1e-10_m3_C": 0.071}, "from_that_mean": {"LAK": {"sign": "as of electrons", "Hall_density_1e22_per_cm3": 118.0, "Hall_density_per_atom": 21.7, "Hall_mobility_for_each_nm_of_path_cm2_V_s": 0.0578}}, "by_band_in_r²SCAN_for_equal_paths": {"about": "The bands near the Fermi level, upwards in energy, but for those with next to no part. Two that a screw axis sticks together on a face of the zone count as one.", "bands": [{"percent_of_the_conductivity": 49.2, "part_of_the_mean_Hall_coefficient_1e-10_m3_C": 1.56}, {"percent_of_the_conductivity": 48.9, "part_of_the_mean_Hall_coefficient_1e-10_m3_C": -1.4}, {"percent_of_the_conductivity": 2.0, "part_of_the_mean_Hall_coefficient_1e-10_m3_C": -0.17}]}, "magnetoresistance": {"about": "The rise of the resistivity in a field, in % and to no finer than 0.001, for equal paths. It depends only on the field times the path. A mean is over fields and currents along x, y and z. These values have no lab check.", "transverse_mean": {"r²SCAN": {"100 T nm": 1.5, "1000 T nm": 38.0}, "PBEsol": {"100 T nm": 1.5, "1000 T nm": 38.0}, "LAK": {"100 T nm": 1.6, "1000 T nm": 38.0}, "HSE06": {"100 T nm": 1.6, "1000 T nm": 38.0}, "r²SCAN with spin–orbit coupling": {"100 T nm": 1.4, "1000 T nm": 38.0}}, "longitudinal_mean": {"r²SCAN": {"100 T nm": 1.1, "1000 T nm": 26.0}, "PBEsol": {"100 T nm": 1.1, "1000 T nm": 26.0}, "LAK": {"100 T nm": 1.2, "1000 T nm": 26.0}, "HSE06": {"100 T nm": 1.2, "1000 T nm": 26.0}, "r²SCAN with spin–orbit coupling": {"100 T nm": 1.0, "1000 T nm": 25.0}}}, "Fermi_surface": {"r²SCAN": {"rho_lambda_1e-16_ohm_m2": 9.11, "mean_speed_1e5_m_s": 13.7, "ballistic_conductance_1e15_S_m2": {"(001)": 0.793, "(110)": 0.844, "(111)": 0.83}}, "PBEsol": {"rho_lambda_1e-16_ohm_m2": 9.14, "mean_speed_1e5_m_s": 13.0, "ballistic_conductance_1e15_S_m2": {"(001)": 0.791, "(110)": 0.841, "(111)": 0.825}}, "LAK": {"rho_lambda_1e-16_ohm_m2": 9.13, "mean_speed_1e5_m_s": 13.9, "ballistic_conductance_1e15_S_m2": {"(001)": 0.789, "(110)": 0.843, "(111)": 0.832}}, "HSE06": {"rho_lambda_1e-16_ohm_m2": 9.18, "mean_speed_1e5_m_s": 15.2, "ballistic_conductance_1e15_S_m2": {"(001)": 0.783, "(110)": 0.839, "(111)": 0.826}}, "r²SCAN with spin–orbit coupling": {"rho_lambda_1e-16_ohm_m2": 9.18, "mean_speed_1e5_m_s": 13.6, "ballistic_conductance_1e15_S_m2": {"(001)": 0.785, "(110)": 0.838, "(111)": 0.823}}}, "at_0_K": {"Hall_coefficient_1e-10_m3_C": {"r²SCAN": {"equal_mean_free_paths": -0.013, "equal_relaxation_times": -0.222}}, "largest_change_of_a_component_with_finer_meshes_and_sheets_in_r²SCAN": {"equal_mean_free_paths": {"1e-10_m3_C": 0.0, "percent_of_the_largest_component": 0.8}, "equal_relaxation_times": {"1e-10_m3_C": 0.001, "percent_of_the_largest_component": 0.3}}}, "copper_calculated_likewise": {"Hall_coefficient_at_295_K_1e-10_m3_C": {"with_the_phonons'_scattering": {"r²SCAN": -0.399, "PBEsol": -0.389, "RPBE": -0.477}, "equal_mean_free_paths": {"r²SCAN": -0.357, "PBEsol": -0.358, "LAK": -0.35, "HSE06": -0.375}, "equal_relaxation_times": {"r²SCAN": -0.452, "PBEsol": -0.453, "LAK": -0.444, "HSE06": -0.472}}, "transverse_magnetoresistance_at_100_T_nm_percent": {"r²SCAN": 0.027, "PBEsol": 0.027, "LAK": 0.027, "HSE06": 0.028}}, "structure_in_r²SCAN": {"conventional_cell": {"lengths_A": [4.1876, 4.1876, 4.1876], "angles_deg": [90.0, 90.0, 90.0]}, "primitive_vectors_A": [[4.1876, 0.0, 0.0], [0.0, 4.1876, 0.0], [0.0, 0.0, 4.1876]], "fractional_sites": [["Ag", 0.0, 0.5, 0.5], ["Ag", 0.5, 0.0, 0.5], ["Ag", 0.5, 0.5, 0.0], ["In", 0.0, 0.0, 0.0]]}, "notes_on_the_results": {"doubts": ["In HSE06 the program warned of a possible lower state, with a gap or unpaired spins, though true metals can get that warning too. None was searched for.", "In r²SCAN its bands' parts of the mean Hall coefficient for equal paths nearly cancel, so unequal scattering could change even its sign."]}, "run_times": ["r²SCAN relaxation of the crystal, with a search for lower electronic states, in our DFT code (4 atoms): 26 s on 32 vCPUs (Intel Xeon).", "r²SCAN Fermi sheets at 295 K, with their orbits in a magnetic field, in our DFT code (4 atoms): 409 s on 16 vCPUs (Intel Xeon).", "r²SCAN Fermi sheets at 0 K, with their orbits in a magnetic field, in our DFT code, 2 runs (4 atoms): 14 to 24 s each on 16 vCPUs (AMD EPYC, AMD EPYC 9755).", "PBEsol Fermi sheets at 295 K, with their orbits in a magnetic field, in our DFT code (4 atoms): 161 s on 16 vCPUs (Intel Xeon).", "LAK Fermi sheets at 295 K, with their orbits in a magnetic field, in our DFT code (4 atoms): 89 s on 16 vCPUs (AMD EPYC).", "HSE06 Fermi sheets at 295 K, with their orbits in a magnetic field, in our DFT code (4 atoms): 112 s on 16 vCPUs (AMD EPYC).", "r²SCAN with spin–orbit coupling Fermi sheets at 295 K, with their orbits in a magnetic field, in our DFT code, in which at least one calculation stopped for want of memory: 20 s on 16 vCPUs (AMD EPYC).", "r²SCAN with spin–orbit coupling Fermi sheets at 295 K, with their orbits in a magnetic field, in our DFT code (4 atoms): 75 s on 16 vCPUs (Intel Xeon).", "r²SCAN phonons and their Hall coefficient, in our DFT code (4 atoms): 1,084 s on 32 vCPUs (AMD EPYC 9755).", "PBEsol relaxation of the crystal, with a search for lower electronic states, in our DFT code (4 atoms): 18 s on 32 vCPUs (AMD EPYC 9755).", "PBEsol phonons and their Hall coefficient, in our DFT code (4 atoms): 730 s on 32 vCPUs (AMD EPYC 9755).", "RPBE relaxation of the crystal, with a search for lower electronic states, in our DFT code (4 atoms): 18 s on 32 vCPUs (Intel Xeon).", "RPBE phonons and their Hall coefficient, in our DFT code (4 atoms): 517 s on 32 vCPUs (AMD EPYC 9755).", "r²SCAN with spin–orbit coupling Fermi sheets at 295 K, for the sum over their triangles, in our DFT code (4 atoms): 18 s on 16 vCPUs (AMD EPYC)."]}